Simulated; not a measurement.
{"formula": "Rh2Zn2B", "space_group": "P4/mbm", "property": "orbital make-up of the electronic states", "method": {"name": "r²SCAN, with Löwdin's projections of the states", "program": "our DFT code", "known_error": "In our tests on 61 crystals, our DFT code and VASP agreed within 0.05 eV on a centre and 1 point on a share nine times in ten, but another choice of orbitals often changes a share by 10 to 60% of itself, and typically moves a centre by 0.1 eV, or by 0.3 for an early metal's d and 0.7 for a metal's p."}, "notes": ["Our DFT code projects the states on free atoms' orbitals, made orthogonal by Löwdin's method, and our own script averages over energy, so counts and shares are approximate.", "A shell's centre is the mean energy of the middle 80% of its filled states, over all its element's atoms, and its marks are the means around their 10% and 90% points. Its count includes its share of the bonds, so a formally empty shell has one too.", "In our tests against measurement (in arXiv:1505.05245 and arXiv:2007.11150), r²SCAN put the d states of Zn and Cd 1.6 to 3.2 eV too high.", "Energies are from the Fermi level, and states are counted down to −12 eV, or −17 for Zn 3d and B 2p. A shell may have gaps between its marks, so its centre is a mean and needn't be a level. Weight in a distant band can pull a mark far out, and the centre too.", "Densities of states are of both spins, and are converged to about 5%, except beside narrow peaks and in dips. Those at the Fermi level are averaged over about 0.1 eV, so beside a steep edge they take in its tail."], "caution": "Some of these results are doubtful; see the notes after them.", "values": {"filled_shells": {"Rh 4d": {"electrons_per_atom": 8.5, "centre_eV": -2.96, "lower_mark_eV": -5.8, "upper_mark_eV": -1.0}, "Zn 3d": {"electrons_per_atom": 10.0, "centre_eV": -7.37, "lower_mark_eV": -7.9, "upper_mark_eV": -6.6}, "B 2p": {"electrons_per_atom": 2.5, "centre_eV": -4.08, "lower_mark_eV": -6.9, "upper_mark_eV": -1.6}}, "states_at_the_fermi_level_per_eV_per_atom": 0.25, "mean_states_per_eV_per_atom_in_ranges_from_the_fermi_level": {"−1.5 to 0 eV": 0.58, "−0.3 to 0 eV": 0.28, "0 to 0.3 eV": 0.24, "0 to 1.5 eV": 0.25}, "shares_at_the_fermi_level_percent": {"Rh 4d": 46, "B 2p": 11, "Zn 3d": 2, "the rest": 41}, "states_at_the_fermi_level_per_eV_per_atom_of_its_element": {"Rh 4d": 0.28, "Zn 3d": 0.01, "B 2p": 0.14}}, "structure": {"cell": {"a": 5.644, "c": 4.066}, "sites": [["Rh", "4g", 0.1655, 0.6655, 0], ["Zn", "4h", 0.346, 0.846, 0.5], ["B", "2a", 0, 0, 0]], "relaxed_in": "r²SCAN", "starting_structure": "a calculated one from the Alexandria database"}, "ground_state": {"method": "r²SCAN", "program": "our DFT code", "energy_above_hull_meV_per_atom": 41, "magnetic_order": "none"}, "notes_on_the_results": {"notes": ["Within 1.5 eV of the Fermi level the density of states, per eV and atom and averaged over about 0.1 eV, is highest (0.96) at −1.35 eV. Within 1.5 eV of the Fermi level it is lowest (0.22) at +0.35 eV.", "The rest of the states lies in shells that aren't named, such as most elements' outer s, or in no orbital, as between the atoms. At the Fermi level it is so large that the named shells are a poor description. Most metals' empty p shells aren't projected on, so their neighbours' counts and shares take in part of that weight.", "The remaining notes are on the crystal's structure and ground state.", "The crystal lies 41 meV per atom above another structure of this formula, one built by analogy with a form of Ir₂Zn₂B, in space group Cmcm."]}, "run_times": {"this_property": ["Our DFT code, r²SCAN single point with density of states (10 atoms, 441 k-points, 2,304-point k-mesh for the density of states): 27 s on 16 vCPUs (Intel Xeon)."]}}